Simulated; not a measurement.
{"formula": "Ca2SiO4", "space_group": "Pnma", "property": "point defect", "of": {"defect": "Si vacancy"}, "method": {"name": "r²SCAN supercell at one k-point, searched from several starting structures in PBEsol, corrected for its size, and set against HSE06's band edges", "program": "VASP 6.6.1, with our DFT code for the band edges and the permittivity, and pydefect 0.10.1 for the correction", "known_error": "This sort of defect wasn't checked systematically, but donors' levels deeper than 0.1 eV were 0.4 eV from measured ones on average, and anion vacancies' 0.6 eV; formation energies were 0.5 eV off for Schottky and Frenkel pairs, nearly all in halides, and a like calculation of neutral oxygen vacancies was 0.8 eV off."}, "notes": ["Charges from +4 to −4 were calculated, in a supercell of 112 atoms whose images lie 12.2 Å apart. There, at one mean-value k-point, away from Γ, VASP relaxed 69 defect structures with PBEsol, and then, with r²SCAN, the best at each charge that the defect held. A relaxation stops, often at its first step in the second functional, once it is predicted to gain under 4 meV more in the first or 8 meV in the second, and that gain is counted. One that runs out of steps may have up to 50 meV left. The size correction (after Kumagai and Oba) uses a static permittivity of 7.2 to 8.1 by axis.", "Each charge's spin was chosen at a k-point that splits degenerate levels, and in PBEsol unless another came close there, so a higher one may be the true one. Only the nearest neighbours are listed, so longer bonds may be left out.", "The remaining notes are on the crystal's structure and ground state.", "The gap in r²SCAN is typically 20 to 30% too narrow, by our tests."], "caution": "Some of these results are doubtful; see the notes after them.", "structure": {"cell": {"a": 11.206, "b": 6.748, "c": 5.075}, "sites": [["Ca", "4a", 0, 0, 0], ["Ca", "4c", 0.2193, 0.25, 0.4903], ["Si", "4c", 0.4036, 0.25, 0.9272], ["O", "4c", 0.0391, 0.25, 0.7028], ["O", "4c", 0.4073, 0.25, 0.2475], ["O", "8d", 0.1623, 0.5555, 0.297]], "relaxed_in": "r²SCAN", "starting_structure": "a measured one from the Crystallography Open Database"}, "values": {"stable_charges": null, "transition_levels": null, "formation_energy_with_fermi_level_at_valence_band_top_eV": null, "formation_energy_with_fermi_level_in_mid_gap_eV": null}, "ground_state": {"method": "r²SCAN", "program": "our DFT code", "energy_above_hull_meV_per_atom": 0, "magnetic_order": "none"}, "notes_on_the_results": {"notes": ["The band edges are HSE06's, by our DFT code, 5.9 eV apart. Aligned by the mean electrostatic potential, HSE06's valence-band top lies 0.79 eV below r²SCAN's, and its conduction-band bottom 0.34 eV above r²SCAN's, whose gap is 4.80 eV with the supercell's settings. Unless it is said below, a deep level stays put while those edges move, so its depth changes by that edge's shift.", "The defect's levels aren't settled, since at a charge of +4 a run didn't finish or didn't settle.", "The study goes on without counting those runs of the defect, so none of the numbers below is settled. That leaves no calculated state at a charge of +4, though one there may be stable. It may lie far lower, so any formation energy below may be far too high, and any charge beyond those that were calculated is a guess. As the Fermi level rises through the gap, the defect's charge goes from +2 to +1, then 0, then −1, then −2, then −3, then −4. (+2/+1) lies 0.87 eV above the valence-band top and 5.06 eV below the conduction-band bottom. (+1/0) lies 1.88 eV above the valence-band top and 4.05 eV below the conduction-band bottom. (0/−1) lies 2.96 eV above the valence-band top and 2.97 eV below the conduction-band bottom. (−1/−2) lies 3.18 eV above the valence-band top and 2.75 eV below the conduction-band bottom. (−2/−3) lies 3.68 eV above the valence-band top and 2.25 eV below the conduction-band bottom. (−3/−4) lies 4.11 eV above the valence-band top and 1.82 eV below the conduction-band bottom.", "At a charge of −4, one O atom nearby moves 1.4 Å away from the site, and then has 3 Ca at 2.14 to 2.17 Å, while 2 other O atoms move 0.7 Å away from the site. At a charge of −3, with one unpaired electron and 87% of the atoms' spin on two O, one O atom nearby moves 1.3 Å away from the site, and then has 3 Ca at 2.14 Å. At a charge of −2, with two unpaired electrons and 78% of the atoms' spin on two O, one O atom nearby moves 1.0 Å away from the site, and then has 3 Ca at 2.11 Å. At a charge of −1, with one unpaired electron and 85% of the atoms' spin on two O, one O atom nearby moves 1.5 Å away from the site, and then has 3 Ca at 2.10 to 2.19 Å, while one other O atom moves 1.5 Å towards the site, and two O have formed a bond of 1.44 Å. At a charge of 0, one O atom nearby moves 1.4 Å, into the empty site, and then has 2 O at 1.45 to 1.48 Å, while one other O atom moves 1.3 Å away from the site.", "Formation energy, not settled: 5.21 eV with the Fermi level in mid-gap (2.47 eV at the valence-band top and −4.57 eV at the conduction-band bottom), under the conditions of growth that favour the defect most, with a chemical potential, counted from the element at 0 K, of −8.21 eV for Si, in equilibrium with O₂ gas at 1000 K and 1 bar and solid CaO from the Materials Project. Under the conditions that favour it least, it costs 8.21 eV more. Where the energy is below zero, the defect would form until it had moved the Fermi level.", "At a charge of 0 the defect can capture an electron from the conduction-band bottom, which frees 2.97 eV. Its luminescence isn't settled, since its levels aren't, so these numbers are only for information. The atoms then move, by 4.1 amu^½ Å in mass-weighted distance, and give 2.75 eV to phonons, so the emission peaks at 0.22 eV. Of that relaxation, 0.34 eV is the correction for the cell's size, mostly for the ions' polarisation beyond it. The motion and its forces are only those within the cell. By the forces that set off that motion, the phonons' mean energy is 38 meV, and so the Huang–Rhys factor is 72. That makes the band 0.76 eV wide at half its height in the cold, and 0.96 eV at 300 K. The two states' parabolas cross 0.00 eV up, which is the classical barrier to capture without light. Any error in HSE06's gap passes into these energies.", "At a charge of +4 and 0 at least one starting structure didn't settle, or rearranged the whole cell, and is left out. At a charge of −2 or above, the vacancy's holes can bond the anions around it in many ways. So further starting structures brought those anions together, or moved one towards the empty site. The most promising new structures, if any, were also relaxed in r²SCAN, and count where it finds them clearly lower. A still lower one isn't ruled out."]}, "run_times": {"this_property": ["Our DFT code, r²SCAN single point (28 atoms, 24 k-points): 14 s on 4 vCPUs (AMD EPYC).", "Our DFT code, HSE06 single point with band energies (28 atoms, 18 k-points, bands at 8 k-points): 2.5 min on 16 vCPUs (AMD EPYC).", "Our DFT code, r²SCAN single point with band energies (28 atoms, 64 k-points, bands at 4 k-points): 24 s on 4 vCPUs (AMD EPYC).", "Our DFT code, r²SCAN DFPT Γ-point phonons, permittivity and Born charges with their ground state (28 atoms, 24 k-points, further k-points of its own for the field's response): 63 s on 16 vCPUs (AMD EPYC).", "pydefect, finite-size charge corrections, 64 runs: 2 to 4 s each on 4 vCPUs, summing to 2.8 min.", "Its runs, timed or not, include those on the perfect crystal, and any on an element, but not those behind its hull of competing phases."]}}